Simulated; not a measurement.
{"material": "amorphous SiO₂/largely crystalline HfO₂ with an oxide layer of 75% Zr and 25% Ge", "family": "dipole layers between amorphous silica and largely crystalline hafnia", "design": {"dopant": "Zr", "codopant": "Ge", "share": 25}, "added_cations_1e14_per_cm2": {"Ge": 1.81, "Zr": 5.44}, "method": "Learned potentials made this structure. NEP89 quenched the two films, and PET-MAD relaxed them, and then, with every mass set to 25 u, melted the middle of the stack at 5000 K, held it at 3200 K for 4.5 ps, cooled it to 1400 K in 9 ps and then to 100 K, and relaxed it. r²SCAN at 500 eV (PAW, Γ point, dipole correction) then relaxed it for up to 12 steps, towards 0.12 eV/Å. Atoms tagged 0 stayed where the potentials put them, and those tagged 2 moved as one body. The undoped stacks' and crystalline oxides' values were calculated beforehand in the DFT code, with the same PAW files. A threshold shift is the vacuum step of a blank, which is the same stack with a layer of HfO₂, less this stack's.", "check_against_measurements": "This method missed its check: for six elements, differences between mean shifts were 0.32 V off, where 0.25 was allowed and predicting no change gives 0.44. That supports a large change's direction, and not its size. The other quantities are unchecked. No measured shift was compared for Ge. No measured shift was compared for Zr.", "limits": "There is no silicon channel, gate metal or fixed charge, and the layer was put at the interface by hand. The potentials have no explicit long-range electrostatics. PET-MAD's energies favour large dipoles more than r²SCAN's do, so it probably exaggerates differences between layers. The slab's free faces can set its gap. The melt's height is fixed by an assumed volume for each oxide, which the added thickness mostly repeats.", "note": "This is one small glass. Its step scatters from glass to glass by 0.6 to 1.2 V, depending on the layer, so only the mean of many is a prediction. A state's shares are as the DFT code divides it among the atoms, and another division would give other shares.", "zero_of_the_shifts": "The blank only adds HfO₂ to HfO₂, which should shift nothing, yet its vacuum step lies 0.26 ± 0.05 V from that of the stack with no layer, for an unknown cause. So the zero of these shifts is unsure by about that much, and those from the blank were mostly more negative than the measured ones. This layer's mean shift is negative from the blank and positive from the stack with no layer, so the calculation doesn't show which way it moves a threshold.", "threshold_shift_of_all_cells_V": {"mean": -0.097, "standard_error": 0.07, "cells": 127, "mean_from_the_stack_with_no_layer": 0.168}, "r2SCAN": {"vacuum_step_hafnia_less_silica_eV": -2.215, "slab_gap_eV": 3.71, "highest_filled_state_shares": {"O": 0.95, "Si": 0.03, "Hf": 0.0, "Zr": 0.02, "Ge": 0.0}, "lowest_empty_state_shares": {"O": 0.4, "Si": 0.0, "Hf": 0.59, "Zr": 0.0, "Ge": 0.0}, "threshold_shift_V": 0.385, "largest_force_left_eV_per_angstrom": 1.672, "dopants": {"Ge": {"effective_coordination_number": 4.33, "oxygen_bond_angstrom": 1.779, "share_of_its_oxygens_on_Si": 0.0, "share_of_its_oxygens_on_Hf": 0.78}, "Zr": {"effective_coordination_number": 4.73, "oxygen_bond_angstrom": 2.037, "share_of_its_oxygens_on_Si": 0.5, "share_of_its_oxygens_on_Hf": 0.42}}, "Si_O_Si_bridges": 40, "oxygens_on_one_Si": 16, "O_O_bonds": 0}, "structure_from_the_learned_potentials": {"cell_angstrom": [10.5, 10.5, 29.0], "elements": "O O Si O O Si O O O O Si Si O Si O O Si Si Si O Si O O O Si Si O O O O Si Si O O O O Si O O O O O Si O Si Si O Si O O O O Si O O O O O O O O Si O Si Si Si O O Si O O O O O Hf O O O O O O Hf Hf Hf Hf O Hf Hf O O O O O O O Hf O Hf O O O O O O Hf O Hf Hf O O Hf O Hf O O O O O Hf Hf Hf O O Hf O O O Hf O O O Hf Hf O O Hf O O O O Hf Hf O O Zr O Ge Zr O Ge O O O O O O O O O O Zr O O O O Zr Zr Zr", "tags": "100111001101111001110010100101000110100000010100001100010110011111110101211221212111122111112222212112211222112221221111111122221112212212112222111111111111111111111111", "positions_angstrom": [[10.243, 7.144, 9.496], [4.109, 6.675, 7.348], [1.584, 4.051, 7.872], [2.295, 7.227, 10.093], [3.211, 3.225, 14.319], [1.658, 2.692, 10.494], [2.352, 7.379, 5.595], [8.678, 5.124, 7.489], [2.706, 1.622, 9.926], [8.817, 3.582, 9.575], [1.629, 8.667, 6.316], [9.83, 6.48, 10.963], [4.225, 9.236, 12.253], [1.106, 8.058, 9.407], [4.556, 7.639, 14.896], [1.655, 8.47, 7.942], [7.398, 9.168, 8.405], [5.131, 10.486, 11.788], [8.017, 10.409, 11.196], [0.832, 4.294, 14.087], [3.836, 0.393, 6.174], [2.869, 3.189, 7.404], [6.237, 3.987, 18.944], [0.127, 3.354, 7.708], [10.072, 2.915, 17.771], [7.943, 5.652, 6.125], [7.91, 9.407, 5.305], [1.211, 9.438, 13.064], [6.96, 10.434, 7.485], [4.952, 0.34, 10.205], [5.672, 6.67, 7.768], [6.789, 10.482, 5.864], [5.194, 10.15, 5.623], [0.805, 9.375, 10.359], [6.7, 10.121, 12.069], [5.534, 3.272, 6.53], [0.157, 9.169, 11.835], [0.074, 8.82, 5.828], [6.182, 8.06, 8.464], [6.534, 6.389, 6.437], [7.602, 4.289, 5.252], [2.514, 9.981, 5.922], [3.943, 3.288, 6.174], [5.006, 2.82, 9.234], [9.007, 8.393, 6.031], [1.793, 3.11, 13.574], [3.984, 0.674, 7.779], [2.973, 6.073, 6.342], [8.116, 2.613, 7.155], [3.692, 1.853, 5.42], [0.183, 2.088, 10.645], [1.741, 4.019, 9.509], [9.042, 3.619, 8.003], [3.614, 4.779, 5.52], [7.008, 1.477, 5.219], [6.346, 4.134, 11.126], [8.846, 6.849, 5.478], [8.784, 4.428, 14.848], [8.934, 3.386, 12.252], [8.65, 8.45, 7.629], [5.913, 5.393, 8.736], [4.184, 1.406, 9.243], [8.113, 1.427, 10.708], [9.152, 2.653, 10.857], [10.328, 4.383, 15.34], [5.348, 4.319, 9.875], [10.19, 7.656, 12.053], [4.023, 4.949, 10.495], [7.038, 2.917, 5.989], [7.937, 9.496, 9.867], [1.665, 5.462, 7.094], [2.096, 3.315, 11.962], [0.476, 6.104, 23.774], [2.278, 9.076, 15.275], [2.555, 0.848, 19.772], [8.116, 7.845, 21.765], [5.396, 0.85, 21.96], [9.36, 6.017, 19.959], [8.161, 2.593, 23.72], [0.108, 5.648, 16.303], [0.471, 2.604, 23.779], [3.213, 8.26, 13.603], [10.397, 9.59, 18.075], [8.072, 4.415, 19.686], [2.285, 4.16, 19.695], [0.469, 9.606, 23.781], [6.868, 4.344, 23.347], [7.866, 7.91, 19.574], [9.377, 9.604, 20.016], [4.777, 1.261, 12.709], [3.94, 2.559, 20.152], [6.878, 6.136, 19.872], [8.116, 4.342, 21.762], [8.16, 9.59, 23.726], [5.395, 4.349, 21.957], [1.618, 7.855, 23.352], [0.146, 0.852, 21.963], [2.632, 7.95, 19.493], [2.866, 7.861, 21.765], [1.413, 2.372, 19.879], [1.614, 6.126, 19.626], [8.116, 0.841, 21.767], [5.395, 7.853, 21.959], [8.854, 2.618, 20.203], [4.902, 2.616, 18.308], [0.144, 7.854, 21.965], [4.28, 2.6, 22.246], [6.867, 7.845, 23.35], [8.081, 10.058, 17.876], [7.019, 6.344, 13.831], [1.616, 0.854, 23.355], [8.165, 6.089, 23.72], [9.531, 2.599, 22.249], [6.804, 9.568, 20.132], [5.719, 2.598, 23.774], [2.912, 9.606, 23.725], [1.208, 7.939, 17.926], [1.429, 9.719, 19.588], [5.416, 5.864, 18.516], [0.109, 6.257, 18.184], [5.438, 9.764, 18.701], [4.036, 9.58, 20.147], [0.052, 2.972, 16.215], [8.158, 0.776, 19.616], [2.867, 4.352, 21.761], [2.917, 6.104, 23.716], [2.914, 2.608, 23.723], [9.533, 6.098, 22.248], [0.477, 4.107, 18.52], [4.097, 0.438, 15.5], [4.13, 6.548, 19.915], [9.529, 9.601, 22.252], [6.865, 0.844, 23.352], [3.722, 4.392, 18.284], [5.723, 6.098, 23.771], [4.284, 6.101, 22.243], [8.609, 3.733, 17.766], [0.145, 4.349, 21.963], [1.478, 0.169, 16.945], [6.346, 5.567, 16.638], [1.621, 4.352, 23.35], [4.279, 9.602, 22.25], [5.718, 9.598, 23.778], [2.866, 0.858, 21.768], [6.376, 7.259, 15.346], [9.712, 9.936, 15.878], [3.124, 10.013, 16.62], [0.836, 10.472, 14.816], [2.696, 6.552, 12.948], [7.999, 10.43, 16.133], [0.368, 5.3, 11.262], [7.0, 9.2, 15.482], [6.34, 3.486, 14.09], [9.223, 7.774, 18.049], [9.362, 10.125, 12.086], [6.321, 1.211, 18.818], [3.751, 8.755, 17.738], [6.196, 7.888, 18.205], [3.83, 0.784, 18.123], [8.32, 6.057, 11.232], [7.209, 3.649, 15.874], [9.866, 1.347, 18.246], [1.158, 1.656, 13.901], [5.353, 2.814, 16.413], [7.717, 1.594, 15.797], [4.789, 2.118, 14.471], [7.515, 4.778, 12.556], [2.35, 5.644, 11.242]]}, "structure_after_r2SCAN": {"cell_angstrom": [10.5, 10.5, 29.0], "elements": "O O Si O O Si O O O O Si Si O Si O O Si Si Si O Si O O O Si Si O O O O Si Si O O O O Si O O O O O Si O Si Si O Si O O O O Si O O O O O O O O Si O Si Si Si O O Si O O O O O Hf O O O O O O Hf Hf Hf Hf O Hf Hf O O O O O O O Hf O Hf O O O O O O Hf O Hf Hf O O Hf O Hf O O O O O Hf Hf Hf O O Hf O O O Hf O O O Hf Hf O O Hf O O O O Hf Hf O O Zr O Ge Zr O Ge O O O O O O O O O O Zr O O O O Zr Zr Zr", "tags": "100111001101111001110010100101000110100000010100001100010110011111110101211221212111122111112222212112211222112221221111111122221112212212112222111111111111111111111111", "positions_angstrom": [[10.277, 7.136, 9.44], [4.109, 6.675, 7.348], [1.584, 4.051, 7.872], [2.304, 7.277, 10.131], [3.179, 2.841, 14.438], [1.706, 2.752, 10.531], [2.352, 7.379, 5.595], [8.678, 5.124, 7.489], [2.724, 1.645, 9.97], [8.856, 3.587, 9.576], [1.629, 8.667, 6.316], [9.821, 6.498, 10.888], [4.217, 9.231, 12.024], [1.118, 8.069, 9.398], [4.497, 7.961, 14.768], [1.655, 8.47, 7.942], [7.398, 9.168, 8.405], [5.163, 10.514, 11.745], [8.027, 10.423, 11.17], [1.06, 4.476, 14.162], [3.836, 0.393, 6.174], [2.869, 3.189, 7.404], [5.988, 4.677, 18.799], [0.127, 3.354, 7.708], [9.872, 3.428, 17.8], [7.943, 5.652, 6.125], [7.91, 9.407, 5.305], [1.137, 9.436, 13.032], [6.96, 10.434, 7.485], [5.025, 0.459, 10.191], [5.672, 6.67, 7.768], [6.789, 10.482, 5.864], [5.194, 10.15, 5.623], [0.761, 9.388, 10.334], [6.711, 10.098, 12.02], [5.534, 3.272, 6.53], [0.099, 9.17, 11.795], [0.074, 8.82, 5.828], [6.182, 8.06, 8.464], [6.534, 6.389, 6.437], [7.602, 4.289, 5.252], [2.514, 9.981, 5.922], [3.943, 3.288, 6.174], [4.933, 2.884, 9.172], [9.007, 8.393, 6.031], [1.843, 3.172, 13.613], [3.984, 0.674, 7.779], [2.973, 6.073, 6.342], [8.116, 2.613, 7.155], [3.692, 1.853, 5.42], [0.236, 2.132, 10.703], [1.765, 4.055, 9.516], [9.042, 3.619, 8.003], [3.614, 4.779, 5.52], [7.008, 1.477, 5.219], [6.378, 4.073, 11.02], [8.846, 6.849, 5.478], [8.922, 4.632, 14.722], [8.916, 3.428, 12.225], [8.65, 8.45, 7.629], [5.913, 5.393, 8.736], [4.176, 1.447, 9.22], [8.15, 1.438, 10.694], [9.19, 2.662, 10.855], [10.433, 4.727, 15.302], [5.318, 4.339, 9.847], [10.076, 7.683, 11.999], [4.052, 5.012, 10.553], [7.038, 2.917, 5.989], [7.978, 9.496, 9.856], [1.665, 5.462, 7.094], [2.177, 3.405, 11.992], [0.175, 6.824, 23.461], [2.568, 9.963, 14.869], [2.343, 1.492, 19.446], [7.815, 8.565, 21.452], [5.095, 1.57, 21.648], [9.071, 6.837, 19.688], [7.86, 3.314, 23.407], [0.087, 6.149, 16.097], [0.17, 3.324, 23.466], [3.139, 8.502, 13.452], [10.224, 10.228, 17.842], [7.902, 5.099, 19.34], [1.999, 4.84, 19.367], [0.168, 10.327, 23.468], [6.567, 5.065, 23.034], [7.609, 8.588, 19.27], [9.066, 10.25, 19.69], [4.83, 1.165, 12.823], [3.551, 3.297, 19.869], [6.651, 6.807, 19.64], [7.815, 5.063, 21.449], [7.859, 10.31, 23.413], [5.094, 5.07, 21.644], [1.317, 8.575, 23.038], [-0.155, 1.572, 21.65], [2.43, 8.647, 19.225], [2.565, 8.581, 21.452], [1.132, 2.987, 18.95], [1.386, 6.801, 19.304], [7.815, 1.562, 21.454], [5.094, 8.573, 21.646], [8.637, 3.289, 19.903], [4.663, 3.346, 18.055], [-0.158, 8.575, 21.652], [3.979, 3.321, 21.933], [6.566, 8.566, 23.037], [7.345, 10.732, 17.502], [7.069, 6.258, 13.976], [1.315, 1.575, 23.042], [7.864, 6.809, 23.407], [9.23, 3.319, 21.936], [6.524, 10.23, 19.787], [5.418, 3.318, 23.461], [2.611, 10.326, 23.412], [1.004, 8.605, 17.639], [1.183, 10.378, 19.357], [5.184, 6.553, 18.327], [-0.138, 6.966, 17.911], [5.277, 10.469, 18.202], [3.804, 10.325, 19.829], [0.162, 3.49, 16.378], [7.819, 1.431, 19.312], [2.566, 5.073, 21.448], [2.616, 6.825, 23.402], [2.613, 3.328, 23.41], [9.232, 6.819, 21.935], [-0.154, 4.909, 18.562], [4.831, 0.528, 15.975], [3.894, 7.206, 19.706], [9.228, 10.322, 21.939], [6.564, 1.565, 23.039], [3.454, 5.117, 18.005], [5.422, 6.819, 23.458], [3.983, 6.822, 21.93], [8.306, 4.08, 17.462], [-0.156, 5.07, 21.65], [1.349, 0.631, 16.604], [6.374, 6.146, 16.55], [1.32, 5.072, 23.036], [3.978, 10.322, 21.937], [5.417, 10.318, 23.465], [2.565, 1.579, 21.455], [6.352, 7.679, 15.135], [9.518, 10.53, 15.807], [3.108, 10.669, 16.424], [0.659, 10.739, 14.61], [2.684, 6.705, 12.963], [7.74, 10.847, 15.767], [0.371, 5.356, 11.281], [7.121, 9.481, 15.034], [6.243, 3.762, 13.845], [8.985, 8.494, 17.721], [9.354, 10.168, 12.099], [5.953, 1.972, 18.764], [3.506, 9.337, 17.561], [5.962, 8.477, 17.886], [3.51, 1.533, 17.794], [8.292, 6.106, 11.091], [7.098, 4.414, 15.562], [9.511, 1.797, 18.047], [0.831, 1.893, 13.695], [5.349, 3.466, 16.237], [7.292, 1.887, 15.17], [5.116, 2.187, 14.485], [7.509, 4.816, 12.406], [2.369, 5.709, 11.299]]}, "run_times": ["melt and quench of 2 cells with the learned potential PET-MAD, 64 runs (168 atoms): 2,061 to 4,903 s each on 4 vCPUs (AMD EPYC, Intel Xeon).", "r²SCAN relaxation, 128 runs (168 atoms): 101 to 600 s each on 16 vCPUs (AMD EPYC, Intel Xeon).", "HSE06 single point, 4 runs (168 atoms): 434 to 776 s each on 16 vCPUs (AMD EPYC, Intel Xeon)."]}